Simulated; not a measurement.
{"formula": "BaCoP", "space_group": "P4/nmm", "property": "Bader charges", "method": {"name": "r²SCAN+rVV10, with Bader's analysis of the density", "program": "our DFT code", "known_error": "In our tests on over 100 crystals, our DFT code's and VASP's mean charges of an element differed by 0.01 e in the median, and by about 0.3 e at most, in perchlorates, where our DFT code's match a calculation with all the electrons."}, "notes": ["A Bader charge is not an oxidation state: in a salt it's usually smaller, and in an alloy it also counts how the atoms share the space.", "Our own script averages the atoms' charges, and gives any maximum of the density on a bond between two like atoms of a non-metal or metalloid to those atoms.", "Electrons between the atoms, as in an electride, count as an atom's unless the density has a maximum there.", "The remaining notes are on the crystal's structure and ground state.", "r²SCAN puts the magnetic metals Cr, Fe and Co too low in energy beside many of their compounds, so one that has been made can seem unstable, most of all where that element is among its competing phases.", "r²SCAN+rVV10 can give a metal moments that are too large, or that the real one lacks, and can choose the wrong order."], "caution": "The crystal's structure or ground state is in some doubt; see the notes after the results.", "structure": {"origin_choice": 2, "cell": {"a": 3.862, "c": 9.831}, "sites": [["Ba", "2c", 0.25, 0.25, 0.2836], ["Co", "2a", 0.75, 0.25, 0], ["P", "2c", 0.25, 0.25, 0.8891]], "relaxed_in": "r²SCAN+rVV10", "starting_structure": "a calculated one from the Alexandria database"}, "values": {"mean_charges_e": {"Ba": 0.91, "Co": 0.11, "P": -1.02}, "mean_basin_volumes_Å3": {"Ba": 38.1, "Co": 11.8, "P": 23.4}}, "ground_state": {"method": "r²SCAN+rVV10", "program": "our DFT code", "energy_above_hull_meV_per_atom": 74, "magnetic_order": "antiferromagnetic", "kind_of_order_is_decided_in_this_method": false}, "notes_on_the_results": {"notes": ["The remaining notes are on the crystal's structure and ground state.", "Another structure of this formula, one from OQMD in space group Cmce, lies 32 meV per atom below the crystal.", "The magnetic order is undecided, since the lowest states are too close to rank with confidence."]}, "run_times": {"this_property": ["Our DFT code, r²SCAN+rVV10 single point with Bader charges (12 atoms, 392 k-points, spin-polarised): 37 s on 16 vCPUs (Intel Xeon)."]}}